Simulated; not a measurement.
{"formula": "AuSn", "space_group": "P6_3/mmc", "property": "core-level shift in X-ray photoemission", "of": {"line": "Au 4f", "reference": "gold, in space group 225"}, "method": {"name": "r²SCAN without spin–orbit coupling, with a core electron lifted to the Fermi level on one atom in a supercell of 72 atoms, and the valence electrons relaxed (ΔSCF). Our own script subtracts the reference crystal's result", "program": "VASP 6.6.1", "known_error": "In our tests on 43 lines of metals it missed the measured shifts by 0.3 eV on average, and Pd's and Pt's in intermetallics were about 0.6 too high."}, "notes": ["A positive shift is a higher binding energy than the reference's. The initial-state part is from the level's depth in the ground state, and the screening part is positive where the hole is screened less well than in the reference. Satellites, vibrations and surfaces are left out.", "The level's depth is from the crystal's own cell, and the screening part from two runs of the supercell with the same settings, with the hole and without. There the hole's atom is a species of its own, and the others may have softer PAW files.", "The reference was calculated at its measured structure."], "values": {"binding_energy_from_the_fermi_level_eV": 84.83, "binding_energy_shift_eV": 0.83, "initial_state_part_eV": 0.84, "screening_part_eV": -0.02, "counted_from": "the Fermi level", "reference_counted_from": "the Fermi level"}, "structure": {"cell": {"a": 4.355, "c": 5.602}, "sites": [["Au", "2a", 0, 0, 0], ["Sn", "2c", "1/3", "2/3", 0.25]], "relaxed_in": "r²SCAN", "starting_structure": "a measured one from the Crystallography Open Database"}, "ground_state": {"method": "r²SCAN", "program": "our DFT code", "energy_above_hull_meV_per_atom": 0, "magnetic_order": "none"}, "run_times": {"this_property": ["VASP, r²SCAN ground state with its core levels, 2 runs: 14 s (1 atom, 23×23×23 k-mesh) and 61 s (4 atoms, 2,700 k-points) on 16 vCPUs (AMD EPYC).", "VASP, r²SCAN ΔSCF core-level binding energy from a ground state and a core-hole run, 2 runs: 2.1 min (27 atoms, 4×4×4 k-mesh) and 19 min (72 atoms, 3×3×3 k-mesh) on 16 vCPUs (AMD EPYC).", "Together these used 6.0 vCPU-hours.", "Its runs, timed or not, include those on its reference."]}}